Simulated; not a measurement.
{"formula": "Ti2Zn2GaAl", "space_group": "P-6m2", "property": "plasma frequency and Fermi velocity", "method": {"name": "r²SCAN", "program": "The DFT code and BoltzTraP2 26.3.1", "known_error": "In our tests on 28 metals, its plasma frequencies missed the measured ones by 13% in the median and were mostly too high, most of all in the magnets Fe and FeSn, at 1.7 and 2.6 times the measured."}, "notes": ["BoltzTraP2 interpolated the bands from 1152 irreducible k-points. The sums over the Fermi surface are at 300 K, without spin–orbit coupling. The plasma frequency is Drude's, unscreened. All electrons are taken to have one mean free path λ, which isn't calculated. Correlations that make electrons heavier are left out."], "values": {"plasma_frequency_eV": 2.78, "rms_fermi_velocity_1e5_m_per_s": 3.6, "resistivity_times_mean_free_path_1e-16_ohm_m2": 24.6, "lowest_plasma_frequency_eV": 2.07, "highest_plasma_frequency_eV": 3.82, "resistivity_times_mean_free_path_along_best_axis_1e-16_ohm_m2": 13.9, "resistivity_times_mean_free_path_along_worst_axis_1e-16_ohm_m2": 40.0}, "structure": {"cell": {"a": 4.231, "c": 5.879}, "sites": [["Ti", "2g", 0, 0, 0.2473], ["Zn", "1c", "1/3", "2/3", 0], ["Zn", "1f", "2/3", "1/3", 0.5], ["Ga", "1d", "1/3", "2/3", 0.5], ["Al", "1e", "2/3", "1/3", 0]], "relaxed_in": "r²SCAN", "starting_structure": "a calculated one from the Open Quantum Materials Database"}, "ground_state": {"method": "r²SCAN", "program": "dft", "energy_above_hull_meV_per_atom": 43, "magnetic_order": "none"}, "notes_on_the_results": {"notes": ["The plasma frequency is 2.07 eV in the ab plane and 3.82 along c, with a root mean square of 2.78. On their own k-mesh, these sums have 0.35 states per eV and atom at the Fermi level.", "The resistivity times λ is 40.0 × 10⁻¹⁶ Ω m² in the ab plane and 13.9 along c, with a harmonic mean of 24.6."]}, "run_times": {"this_property": ["r²SCAN single point with band energies, 5 runs (6 atoms, 567 k-points): from 12 s to 20 s (both of those: bands at 320 k-points) on 4 vCPUs (AMD EPYC), summing to 77 s.", "r²SCAN single point with band energies, 2 runs (6 atoms, 567 k-points): 6 s (bands at 468 k-points) and 12 s (bands at 1,152 k-points) on 16 vCPUs (AMD EPYC).", "BoltzTraP2, band interpolation and Boltzmann transport, 4 runs (6 atoms, 6 bands): from 4 s (80 irreducible k-points) to 12 s (1,152 irreducible k-points) on 4 vCPUs (AMD EPYC), summing to 28 s.", "Together these used 12 vCPU-minutes."]}}